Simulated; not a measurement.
{"title": "A matched pair for the selective deposition of HfO₂: HfCp(NMe₂)₃, with pyridine as the inhibitor, on Cu(111) and on HfO₂", "precursor": "HfCp(NMe₂)₃ [(cyclopentadienyl)tris(dimethylamido)hafnium]", "inhibitor": "pyridine", "co-reactant": "H₂O [water]", "series": ["Selective deposition: each precursor, after pyridine, on two surfaces. The first is bare Cu(111), and the second is amorphous HfO₂ with 6.7 OH per nm²", "Selective deposition: HfCp(NMe₂)₃ [(cyclopentadienyl)tris(dimethylamido)hafnium], after each inhibitor, on two surfaces. The first is bare Cu(111), and the second is amorphous HfO₂ with 6.7 OH per nm²"], "method": "Plane-wave PAW DFT, on periodic slabs. Learned potentials quenched any glass and proposed the poses and paths, and r²SCAN+rVV10 refined the lowest, so it gives the structures, bond lengths and charges. The other functionals' energies are single points on those structures, with hybrids only where the slab has a gap. A lower pose or path may exist, and only a few sorts of first reaction were searched. On a layer those were up to three sorts at what is left of the surface, and one attack on the inhibitor.", "known_errors": "Such calculations failed our test of whether they predict a measured selectivity. A kinetic rule, which we fixed beforehand, turned their energies into a call of growth on one surface, on the other, or with no selectivity. It was right for 22 of 50 published cases (44%), where always saying “no selectivity” is right for 25. Of the 25 selective cases it got 6 and had 3 backwards, and it called 9 of the other 25 selective. Where all the functionals agreed it was right for 19 of 38. On 24 further cases it got 11, as does that same guess. This tests the slabs, the energies and that rule together, and says nothing of any one energy's accuracy. The simpler comparisons of rates that are given here weren't tested themselves, and neither they nor the methods' agreement should be read as a forecast of whether or where a film grows. Each surface is one small, ideal patch, which is taken to stay as it is. A rate is that of the most reactive site that was found, however scarce, so a face with few such sites can seem as reactive as one with many. Steps, grain boundaries, dirt, later reactions, the precursor's decomposition in the gas and the growth of nuclei are left out, so a ratio of first steps' rates isn't a film's selectivity. This method's transition states missed our check against measurements: r²SCAN+rVV10 put 18 of 19, mostly of small molecules on silicon and metals, lower against the gas than experiments do, and was off by 0.38 eV on average (76% of their mean size, or 3.7 decades in a rate at 250 °C), and rev-vdW-DF2 by 0.30 eV (59%). A second check judged r²SCAN+rVV10's mean errors by pass marks that we fixed beforehand. Its measurements are mostly of small molecules, and its desorptions mostly of weakly bound ones, near 200 K. The 55 free-energy barriers to desorption from metals were 22% off, mostly too high, which passes, but is no better than guessing one value for all (rev-vdW-DF2 was 30% off, mostly too low, and misses). Without Au and Ag r²SCAN+rVV10's error is 32%, which would miss. The 31 on bare oxides and graphite were 18% off, which passes (rev-vdW-DF2 was 29% off, and misses). The 20 prefactors of desorption were 1.5 decades off, mostly too high, which only just passes, but is no better than guessing one value for all. The 16 free-energy barriers to a first reaction on metals were 26% off, mostly too low, which misses (rev-vdW-DF2 was 26% off, mostly too low, and misses). The 14 free-energy barriers to a layer's decomposition on metals were 51% off, mostly too high, which misses, and is no better than guessing one value for all (rev-vdW-DF2 was 50% off, and misses). The worst was four times too high, in a perfect layer that left its fragments no free site, and 3 more layers gave no value. The 10 chances that a precursor reacts at a collision were 4.2 decades off, too high in 8, which misses, and is no better than guessing one value for all (rev-vdW-DF2 was 4.0 decades off, too high in 8, and misses). About half of those references are our estimates from the dose that saturates a face, whereas the calculation is for its best site. The 12 chances that H₂ or CH₄ reacts at a collision with a metal were 1.6 decades off, too high in 12, which passes (rev-vdW-DF2 was 1.0 decades off, too high in 10, and passes). The 43 full layers' densities were 27% off, which misses. On metals the outcome was right for 42 of 43 molecules that react on heating, and 18 of 27 that leave whole, which misses. Another 5 of its slowest cases hadn't ended. No rate was checked for a precursor of Mo, Ru or Hf, on a native oxide, or for any precursor on a layer.", "definitions": "Energies are electronic ones, in eV, with no zero-point term. A binding energy, a top and a reaction energy count from the surface and the molecule apart, and are negative where they lie lower. A reaction's top is its highest saddle, or what stands in for one, and its products may lie higher still. Its barrier is that top above the whole molecule's bound state, as it's given. No barrier was searched between that state and the gas or a path's start, so the desorption barrier is taken as the binding's size. A reaction's values are those of the site where its path was followed, and its product may lie lower at another. A table of the fastest reaction's rates takes each method's own fastest at each temperature. But on a layer each reaction's way in from the gas was followed too, and gives the top where it's the harder step. A layer's loss counts from the intact layer, with any co-reactant apart. It's that of one of the better-held molecules, so a weaker one may go sooner, and the last ones later. A method that has no value for it is given r²SCAN+rVV10's in the fates. Those and the uptakes are a freshly dosed layer's, before any co-reactant. A star marks what is bound to the surface, and ·H a molecule or ligand that has taken up a hydrogen.", "rates": {"about": "Rates are by transition-state theory, from each named method's energies on r²SCAN+rVV10's structures, with a value for each temperature. The spread is the range of the methods' logarithms. rev-vdW-DF2 and optB88-vdW are close kin, so their agreement shows little. Gases are ideal, with their translation, rigid rotation, symmetry number and spin. Calculated vibrations are r²SCAN+rVV10's harmonic ones, of the whole molecule and of the surface's light atoms that it engages. A small imaginary one counts as real, and any under 50 cm⁻¹ is raised to that. Estimated vibrations come from a rule of ours, which turns a gas's rigid motions into soft vibrations and is fitted to calculated ones, so their prefactors are only typical ones. On 919 calculated states, most of them outside that fit, it misses the free energy's thermal part by 12% on average (about 13-fold in a rate at 280 °C), and by far more with bulky ligands, so it's shifted to match a like calculated state where there is one. For a bulky precursor that is bonded or reacting on an insulator's layer, that shift instead comes from fits of ours to how tightly its structure is held, made on about 4,000 calculated states. With each face left out in turn, they miss those states' thermal part by 5% on average (about threefold in a rate at 250 °C). They're less sure in the most crowded states, and at a top that is no saddle. On a conductor's layer the same fits are used, and are less sure, since they were made on insulators. They're corrected there by half of their mean miss on the clean face, for that precursor or else for others. Every site is taken to cover 0.2 nm², to match the calculated one, to ignore its neighbours and to trap each molecule that strikes it while it's empty. Desorption follows from that by detailed balance. “At once” marks a constant over kT/h, about 10¹³ s⁻¹, where this theory fails and no spread is given. A reaction's rate is how fast an unreacted site is converted for good, if that were its only reaction. A product can fall back until its by-product leaves, or until a further step uses it up, which is assumed to take a second. Only the time that a site spends unreacted is counted, so a rate can exceed that step's. A layer's group that leaves as a molecule counts as lost only once it's in the gas. An H atom that splits off an arriving molecule on a metal is assumed not to return. The rate includes the wait for a molecule, so it can't exceed the collisions, and methods that all reach that limit may still differ on the barrier. Tunnelling, other conformers and a weakly bound molecule's free gliding are left out, so the spread isn't the whole error. These are single steps on an ideal face, and not rates of growth.", "celsius": [150, 250, 350], "pressures_Pa": {"precursor": 10, "inhibitor": 100, "co-reactant": 100}}, "surfaces": {"Cu(111)": {"is": "bare Cu(111)", "work_function_eV": {"r²SCAN+rVV10": 4.93}}, "HfO₂": {"is": "amorphous HfO₂ with 6.7 OH per nm²", "note": "This is one patch of 1.2 nm² of one glass, whose sites differ from each other and from other patches'.", "slab's_band_edges_from_the_vacuum_eV": {"r²SCAN+rVV10": {"highest_filled": -5.69, "lowest_empty": -1.4}, "HSE06-D3(BJ)": {"highest_filled": -6.39, "lowest_empty": -1.07}}}}, "precursor_on_the_clean_surfaces": {"Cu(111)": {"cell": "0.88 nm², 64 atoms before the gas, 4×4 k-points and 510 eV", "doubts": ["Some of these results are doubtful; see the notes after them."], "whole_molecule": {"held_by": "3 bonds between its N and the face's Cu and 3 bonds between its Hf and the face's Cu", "shortest_distances_Å": {"its N to the face's Cu": 2.24, "its Hf to the face's Cu": 3.09}, "its_most_stretched_bond": "Hf–N, by 4%", "bader_charge_of_the_bound_molecule_e": 0.0, "binding_energy_eV": {"r²SCAN+rVV10": -1.37, "rev-vdW-DF2": -0.8, "optB88-vdW": -1.01, "spread": "0.57 eV (42%)"}, "vibrations": "calculated", "desorption": {"log10_prefactor_per_second_at_250_C": 21.4, "log10_rate_constant_per_second": {"r²SCAN+rVV10": [5.9, 8.9, 10.8], "rev-vdW-DF2": [12.6, "at once", "at once"], "optB88-vdW": [10.1, 12.3, "at once"], "spread": [6.7, null, null]}}}, "fastest_reaction_by_r²SCAN+rVV10_at_250_C": {"equation": "HfCp(NMe₂)₃ → C₁₁H₂₂HfN₃* + H*, by C–H scission", "doubts": ["Some of these results are doubtful; see the notes after them."], "sort": "scission of one of its C–H bonds", "lengths_at_its_top_Å": {"C–H, parting": 1.83}, "bader_charge_of_the_gas's_atoms_at_its_end_e": 0.03, "barrier_eV": {"r²SCAN+rVV10": 0.72, "rev-vdW-DF2": 0.46, "optB88-vdW": 0.47, "spread": "0.26 eV (36%)"}, "reaction_energy_eV": {"r²SCAN+rVV10": -0.87, "rev-vdW-DF2": -0.5, "optB88-vdW": -0.7, "spread": "0.37 eV (43%)"}, "vibrations": "calculated", "log10_prefactor_per_second_at_250_C": 15.0, "notes_on_the_results": {"doubts": ["By r²SCAN+rVV10 at 250 °C its H could return within a second, so its rate holds only if that H is carried off."]}}, "other_reactions": [{"equation": "HfCp(NMe₂)₃ → Hf(C₅H₅)(NMe₂)₂* + NMe₂*", "doubts": ["Some of these results are doubtful; see the notes after them."], "r²SCAN+rVV10": {"reaction_energy_eV": -1.3}, "notes_on_the_results": {"doubts": ["At 250 °C its product mostly falls back.", "On its path the molecule comes near its periodic image, so the values include that contact."]}}, {"equation": "HfCp(NMe₂)₃ → Hf(NMe₂)₃* + C₅H₅*", "doubts": ["Some of these results are doubtful; see the notes after them."], "r²SCAN+rVV10": {"reaction_energy_eV": -1.75}, "notes_on_the_results": {"doubts": ["Another proposed path, which might be lower, came to nothing in DFT.", "On its path the molecule comes near its periodic image, so the values include that contact.", "Its reaction energy is that of a lower form of the product, to which no way was calculated."]}}], "notes_on_the_results": {"doubts": ["The bound molecule comes within 2.3 Å of its periodic image, so its energy includes that contact."]}}, "HfO₂": {"cell": "1.19 nm², 105 atoms before the gas, 1×1 k-points and 540 eV", "doubts": ["Some of these results are doubtful; see the notes after them."], "whole_molecule": {"held_by": "1 bond between its Hf and the face's O, 1 bond between its N and the face's Hf and 1 hydrogen bond between its N and the face's H", "shortest_distances_Å": {"its Hf to the face's O": 2.12, "its N to the face's Hf": 2.43, "its N to the face's H": 1.7}, "its_most_stretched_bond": "Hf–N, by 14%", "bader_charge_of_the_bound_molecule_e": 0.07, "binding_energy_eV": {"r²SCAN+rVV10": -1.75, "rev-vdW-DF2": -1.42, "optB88-vdW": -1.76, "HSE06-D3(BJ)": -1.78, "ωB97M-V": -1.88, "spread": "0.46 eV (26%)"}, "vibrations": "calculated"}, "fastest_reaction_by_r²SCAN+rVV10_at_250_C": {"equation": "O–H* + HfCp(NMe₂)₃ → O–Hf(C₅H₅)(NMe₂)₂* + HNMe₂", "doubts": ["Some of these results are doubtful; see the notes after them."], "sort": "exchange of its NMe₂ with the face's O–H", "lengths_at_its_top_Å": {"O–H, parting": 1.12, "H–N, forming": 1.45, "Hf–O, forming": 2.11}, "barrier_eV": {"r²SCAN+rVV10": 0.02, "rev-vdW-DF2": 0.02, "optB88-vdW": 0.02, "HSE06-D3(BJ)": 0.04, "ωB97M-V": 0.07, "spread": "0.05 eV"}, "reaction_energy_with_the_by_product_in_the_gas_eV": {"r²SCAN+rVV10": -1.68, "rev-vdW-DF2": -1.4, "optB88-vdW": -1.63, "HSE06-D3(BJ)": -1.87, "ωB97M-V": -1.83, "spread": "0.47 eV (28%)"}, "the_same_with_the_product_settled_to_a_lower_form_which_the_rates_do_not_use_eV": {"r²SCAN+rVV10": -1.89, "rev-vdW-DF2": -1.62, "optB88-vdW": -1.85, "HSE06-D3(BJ)": -2.09, "ωB97M-V": -2.02, "spread": "0.47 eV (25%)"}, "desorption_barrier_of_the_by_product_eV": {"r²SCAN+rVV10": 0.79, "rev-vdW-DF2": 0.63, "optB88-vdW": 0.79, "HSE06-D3(BJ)": 0.6, "ωB97M-V": 0.87, "spread": "0.27 eV (34%)"}, "vibrations": "calculated", "log10_prefactor_per_second_at_250_C": 12.5, "notes_on_the_results": {"doubts": ["Another proposed path, which might be lower, came to nothing in DFT."]}}, "other_reactions": [{"equation": "HfCp(NMe₂)₃ → Hf(C₅H₅)(NMe₂)₂* + NMe₂*", "doubts": ["Some of these results are doubtful; see the notes after them."], "r²SCAN+rVV10": {"reaction_energy_eV": -1.46}, "notes_on_the_results": {"doubts": ["No barrier was found.", "At 250 °C its product mostly falls back.", "Its path starts from a shallow minimum 1.08 eV above the bound molecule in r²SCAN+rVV10, so a molecule that has settled needs at least that much.", "On its path the molecule comes near its periodic image, so the values include that contact.", "Its reaction energy is that of a lower form of the product, to which no way was calculated."]}}, {"equation": "O–H* + HfCp(NMe₂)₃ → O–Hf(NMe₂)₃* + CpH", "doubts": ["Some of these results are doubtful; see the notes after them."], "r²SCAN+rVV10": {"reaction_energy_with_the_by_product_in_the_gas_eV": -0.36, "the_same_with_the_product_settled_to_a_lower_form_which_the_rates_do_not_use_eV": -1.19}, "notes_on_the_results": {"doubts": ["On its path the molecule comes near its periodic image, so the values include that contact."]}}], "notes_on_the_results": {"doubts": ["The face has rearranged under the bound molecule, in that 1 of its Hf–O bonds parted. The binding includes that, and no barrier to it was searched for."]}}}, "inhibitor_on_the_clean_surfaces": {"Cu(111)": {"cell": "0.88 nm², 64 atoms before the gas, 4×4 k-points and 510 eV", "whole_molecule": {"held_by": "1 bond between its N and the face's Cu", "shortest_distances_Å": {"its N to the face's Cu": 2.07}, "bader_charge_of_the_bound_molecule_e": 0.04, "binding_energy_eV": {"r²SCAN+rVV10": -0.98, "rev-vdW-DF2": -0.78, "optB88-vdW": -0.84, "spread": "0.20 eV (20%)"}, "vibrations": "calculated", "desorption": {"log10_prefactor_per_second_at_250_C": 16.4, "log10_rate_constant_per_second": {"r²SCAN+rVV10": [6.1, 8.1, 9.4], "rev-vdW-DF2": [8.5, 10.0, 11.0], "optB88-vdW": [7.7, 9.4, 10.5], "spread": [2.4, 1.9, 1.6]}}}, "fastest_reaction_by_r²SCAN+rVV10_at_250_C": {"equation": "pyridine → C₅H₄N* + H*, by C–H scission", "doubts": ["Some of these results are doubtful; see the notes after them."], "sort": "scission of one of its C–H bonds", "lengths_at_its_top_Å": {"C–H, parting": 1.57}, "bader_charge_of_the_gas's_atoms_at_its_end_e": -0.69, "barrier_eV": {"r²SCAN+rVV10": 1.07, "rev-vdW-DF2": 1.16, "optB88-vdW": 1.27, "spread": "0.20 eV (19%)"}, "top_eV": {"r²SCAN+rVV10": 0.09, "rev-vdW-DF2": 0.39, "optB88-vdW": 0.43, "spread": "0.34 eV"}, "reaction_energy_eV": {"r²SCAN+rVV10": -0.76, "rev-vdW-DF2": -0.35, "optB88-vdW": -0.32, "spread": "0.44 eV (58%)"}, "vibrations": "calculated", "log10_prefactor_per_second_at_250_C": 12.6, "notes_on_the_results": {"doubts": ["By r²SCAN+rVV10 at 250 °C its H could return within a second, so its rate holds only if that H is carried off."]}}, "log10_rate_of_the_fastest_reaction_per_site_per_second": {"r²SCAN+rVV10": [1.1, 1.2, 1.3], "rev-vdW-DF2": [-2.3, -1.6, -1.1], "optB88-vdW": [-2.8, -2.0, -1.4], "spread": [3.9, 3.2, 2.7]}}, "HfO₂": {"cell": "1.19 nm², 105 atoms before the gas, 1×1 k-points and 540 eV", "whole_molecule": {"held_by": "1 bond between its N and the face's Hf", "shortest_distances_Å": {"its N to the face's Hf": 2.52}, "bader_charge_of_the_bound_molecule_e": 0.04, "binding_energy_eV": {"r²SCAN+rVV10": -1.37, "rev-vdW-DF2": -1.19, "optB88-vdW": -1.4, "HSE06-D3(BJ)": -1.48, "ωB97M-V": -1.47, "spread": "0.29 eV (21%)"}, "vibrations": "calculated", "desorption": {"log10_prefactor_per_second_at_250_C": 17.0, "log10_rate_constant_per_second": {"r²SCAN+rVV10": [2.2, 5.1, 7.0], "rev-vdW-DF2": [4.3, 6.8, 8.4], "optB88-vdW": [1.8, 4.7, 6.7], "HSE06-D3(BJ)": [0.9, 4.0, 6.1], "ωB97M-V": [1.0, 4.1, 6.2], "spread": [3.4, 2.8, 2.3]}}}, "reactions": "None was found, of the sorts that are searched."}}, "inhibitor_layers": {"Cu(111)": {"form": "a layer of C₅H₄N from pyridine, held by N–Cu and C–Cu bonds (pyridine → C₅H₄N* + ½ H₂)", "molecules_in_the_cell": 7, "molecules_per_nm2": 4.7, "height_Å": 5.3, "bonds_to_the_face": {"C–Cu": {"for_each_molecule": 1.7, "mean_Å": 2.06}, "N–Cu": {"for_each_molecule": 1.0, "mean_Å": 2.0}}, "share_of_the_face_hidden_from_above": 0.95, "widest_opening_from_above_Å": 1.0, "widest_opening_with_one_missing_Å": 2.7, "energy_of_adding_the_first_eV": {"r²SCAN+rVV10": -0.44, "rev-vdW-DF2": -0.2, "optB88-vdW": -0.22, "spread": "0.24 eV (55%)"}, "loss_by_H₂O": {"equation": "C₅H₄N* + H₂O → pyridine + OH*", "doubts": ["Some of these results are doubtful; see the notes after them."], "top_eV": {"r²SCAN+rVV10": 0.66, "rev-vdW-DF2": 0.75, "optB88-vdW": 0.67, "spread": "0.09 eV (14%)"}, "reaction_energy_with_the_by_product_in_the_gas_eV": {"r²SCAN+rVV10": 0.17, "rev-vdW-DF2": 0.15, "optB88-vdW": 0.19, "spread": "0.04 eV (24%)"}, "vibrations": "calculated", "log10_rate_per_molecule_per_second": {"r²SCAN+rVV10": [-5.6, -4.2, -3.2], "rev-vdW-DF2": [-6.6, -5.0, -3.9], "optB88-vdW": [-5.8, -4.3, -3.3], "spread": [1.0, 0.8, 0.7]}, "notes_on_the_results": {"doubts": ["A stretch of its way has no located saddle, and a higher one may lie there."]}}, "notes_on_the_results": {"doubts": ["At 200 °C, with the inhibitor at 100 Pa and what it gives off at 0.1 Pa, this layer's free energy is about 0.8 eV a cell above that of a layer of 2 molecules, by r²SCAN+rVV10 and a lone molecule's thermal terms. So it would fill only with more of the inhibitor, or less of that gas."]}}, "HfO₂": {"form": "a layer of whole pyridine molecules (pyridine → pyridine*)", "doubts": ["Some of these results are doubtful; see the notes after them."], "molecules_in_the_cell": 2, "molecules_per_nm2": 1.7, "height_Å": 3.2, "bonds_to_the_face": {"N–Hf": {"for_each_molecule": 1.0, "mean_Å": 2.47}}, "share_of_the_face_hidden_from_above": 0.38, "widest_opening_from_above_Å": 7.4, "widest_opening_with_one_missing_Å": 9.1, "face's_protons_left_in_the_cell": {"O–H": 8}, "energy_of_adding_the_first_eV": {"r²SCAN+rVV10": -1.37, "rev-vdW-DF2": -1.19, "optB88-vdW": -1.4, "HSE06-D3(BJ)": -1.48, "ωB97M-V": -1.47, "spread": "0.29 eV (21%)"}, "notes_on_the_results": {"doubts": ["By r²SCAN+rVV10 this form wouldn't be taken up in 100 s at 100 Pa and then stay for a second, between 100 and 300 °C, so the layer may not form.", "The layer that we call full hides 38% of the face, not counting the face's own groups, and has an opening 7.4 Å wide. One more molecule can be added, and only our criterion on its energy stops the layer there."]}}}, "precursor_on_a_full_layer": {"Cu(111)": {"note": "These take the layer as given, though r²SCAN+rVV10 doesn't show it to stay at 350 °C.", "cell": "1.48 nm², with 178 atoms in the slab and its layer, 2×2 k-points and a cutoff of 510 eV", "not_searched": ["The clean face's reaction HfCp(NMe₂)₃ → Hf(NMe₂)₃* + C₅H₅* wasn't searched here."], "whole_molecule": {"held_by": "no bond or hydrogen bond, going by distances", "shortest_distances_Å": {"its H to an inhibitor's C": 2.56}, "height_of_its_Hf_above_the_undisturbed_layer's_highest_heavy_atom_Å": 4.1, "bader_charge_of_the_bound_molecule_e": 0.0, "binding_energy_eV": {"r²SCAN+rVV10": -0.65, "rev-vdW-DF2": -0.55, "optB88-vdW": -0.82, "spread": "0.27 eV (42%)"}, "vibrations": "estimated", "desorption": {"log10_rate_constant_per_second": {"r²SCAN+rVV10": [12.7, "at once", "at once"], "rev-vdW-DF2": ["at once", "at once", "at once"], "optB88-vdW": [10.7, 12.3, "at once"]}}}, "fastest_reaction_by_r²SCAN+rVV10_at_250_C": {"equation": "HfCp(NMe₂)₃ → C₁₁H₂₂HfN₃* + H*, by C–H scission", "doubts": ["Some of these results are doubtful; see the notes after them."], "sort": "scission of one of its C–H bonds", "lengths_at_its_top_Å": {"C–H, parting": 1.91}, "barrier_eV": {"r²SCAN+rVV10": 2.69, "rev-vdW-DF2": 2.82, "optB88-vdW": 2.8, "spread": "0.13 eV (5%)"}, "reaction_energy_eV": {"r²SCAN+rVV10": 0.71, "rev-vdW-DF2": 0.97, "optB88-vdW": 0.73, "spread": "0.26 eV (37%)"}, "vibrations": "estimated", "log10_prefactor_per_second_at_250_C": 10.7, "notes_on_the_results": {"doubts": ["Its product has a HfC₁₁H₂₂N₃ with no bond to the face or the layer. Whether that would stay wasn't calculated.", "The search moved inhibitors by up to 2.1 Å across the face, and the energies include that. No barrier to those moves was calculated, so the layer may block more than this shows."]}}, "log10_rate_of_the_fastest_reaction_per_site_per_second": {"r²SCAN+rVV10": [-28.3, -23.7, -20.6], "rev-vdW-DF2": [-31.1, -26.0, -22.5], "optB88-vdW": [-27.6, -23.2, -20.2], "spread": [3.5, 2.8, 2.3]}}, "HfO₂": "It wasn't calculated, since this layer isn't shown to stay at any of these temperatures, by any of the methods."}, "precursor_on_a_layer_with_one_molecule_missing": {"Cu(111)": {"note": "These take the layer as given, though r²SCAN+rVV10 doesn't show it to stay at 350 °C.", "cell": "1.48 nm², with 168 atoms in the slab and its layer, 2×2 k-points and a cutoff of 510 eV", "not_searched": ["The clean face's reaction HfCp(NMe₂)₃ → Hf(NMe₂)₃* + C₅H₅* wasn't searched here."], "whole_molecule": {"held_by": "no bond or hydrogen bond, going by distances", "shortest_distances_Å": {"its H to the face's Cu": 2.8}, "height_of_its_Hf_above_the_undisturbed_layer's_highest_heavy_atom_Å": 2.1, "bader_charge_of_the_bound_molecule_e": -0.02, "binding_energy_eV": {"r²SCAN+rVV10": -0.92, "rev-vdW-DF2": -0.73, "optB88-vdW": -1.11, "spread": "0.38 eV (41%)"}, "vibrations": "estimated", "desorption": {"log10_prefactor_per_second_at_250_C": 19.1, "log10_rate_constant_per_second": {"r²SCAN+rVV10": [9.4, 11.3, 12.6], "rev-vdW-DF2": [11.8, "at once", "at once"], "optB88-vdW": [7.2, 9.5, 11.0], "spread": [4.6, null, null]}}}, "fastest_reaction_by_r²SCAN+rVV10_at_250_C": {"equation": "HfCp(NMe₂)₃ → C₁₁H₂₂HfN₃* + H*, by C–H scission", "doubts": ["Some of these results are doubtful; see the notes after them."], "sort": "scission of one of its C–H bonds", "lengths_at_its_top_Å": {"C–H, parting": 2.04}, "barrier_eV": {"r²SCAN+rVV10": 1.58, "rev-vdW-DF2": 1.62, "optB88-vdW": 1.67, "spread": "0.09 eV (6%)"}, "top_eV": {"r²SCAN+rVV10": 0.66, "rev-vdW-DF2": 0.89, "optB88-vdW": 0.56, "spread": "0.33 eV (50%)"}, "reaction_energy_eV": {"r²SCAN+rVV10": 0.28, "rev-vdW-DF2": 0.55, "optB88-vdW": 0.21, "spread": "0.34 eV (121%)"}, "vibrations": "estimated", "log10_prefactor_per_second_at_250_C": 11.6, "notes_on_the_results": {"doubts": ["By r²SCAN+rVV10 at 250 °C its H could return within a second, so its rate holds only if that H is carried off.", "Its product has a HfC₁₁H₂₂N₃ with no bond to the face or the layer. Whether that would stay wasn't calculated."]}}, "log10_rate_of_the_fastest_reaction_per_site_per_second": {"r²SCAN+rVV10": [-11.0, -9.6, -8.6], "rev-vdW-DF2": [-13.8, -11.9, -10.5], "optB88-vdW": [-9.8, -8.7, -7.9], "spread": [4.0, 3.2, 2.6]}}, "HfO₂": "It wasn't calculated, since this layer isn't shown to stay at any of these temperatures, by any of the methods."}, "comparison": {"about": "These are calculated steps on ideal slabs, and no forecast of whether or where a film grows, even where the methods agree. A rule that we built on such steps called 22 of 50 published cases of selective deposition rightly (44%), where always saying “no selectivity” gets 25. What follows comes from the same states as the rates above. The precursor's uptake is how often an empty site gains it for at least a second. Where the bound molecule stays that long, every collision is assumed to count, less any that a calculated saddle before that state turns back. Otherwise it's the collisions times the chance of its likeliest reaction that leaves its central atom there. It has a range where a product can fall back or carry that atom off, or where the whole molecule, if it ignored its neighbours, would fill most sites but leaves within a second, as the further step that uses that state up takes a second or no time. Where r²SCAN+rVV10 has a by-product leave within that second, its calculated exit is the further step, and gives no range. By our own criterion the inhibitor stays where a lone molecule takes the layer's form within 100 s at 100 Pa, and then can't return to the gas within a second. A form that loses an H to a metal, or an acidic one to a bare metallic nitride's N or a metal's adsorbed O (whose hop to the metal is assumed), stays instead unless it's over 0.2 eV uphill in free energy, with that H adsorbed or gone as H₂ at 0.1 Pa, and always where we lack the H's energy. The layer is then taken to be complete, unless heat removes one of its molecules, or takes one over the top of a scission on a metal (other than a β hydrogen's), within a second, which may only thin it, and the precursor then has no rate. Nor has it where a form that wouldn't last crosses such a top, or loses one of two fragments other than H, sooner than it returns to the gas. Otherwise, where no form stays the surface is taken to be clean, though a few molecules may still break there, and where only another form does, whose layer wasn't calculated, the precursor has no rate. A layer is full by our own cut-off on what a further molecule gains, and a missing molecule's site is as it was before the inhibitor came. Further bonds, cross-links and reactions of a molecule's leftover ligands are left out, and only a few sorts of loss were searched. A form that has given off a by-product is assumed not to return, though on a hydroxylated oxide it might, by taking a neighbouring OH's proton.", "the_inhibitor's_fate": {"Cu(111)": {"note": "These leave out its decomposition, which has no calculated rate.", "r²SCAN+rVV10": ["stays but may not fill its layer", "stays only if its by-product can't return", "doesn't stay"], "rev-vdW-DF2": ["doesn't stay", "doesn't stay", "doesn't stay"], "optB88-vdW": ["doesn't stay", "doesn't stay", "doesn't stay"]}, "HfO₂": {"r²SCAN+rVV10": ["doesn't stay", "doesn't stay", "doesn't stay"], "rev-vdW-DF2": ["doesn't stay", "doesn't stay", "doesn't stay"], "optB88-vdW": ["doesn't stay", "doesn't stay", "doesn't stay"], "HSE06-D3(BJ)": ["doesn't stay", "doesn't stay", "doesn't stay"], "ωB97M-V": ["doesn't stay", "doesn't stay", "doesn't stay"]}}, "log10_of_the_precursor's_uptake_on_Cu(111)_over_that_on_HfO₂": {"without the inhibitor": {"r²SCAN+rVV10": [0.0, -0.1, -0.8], "rev-vdW-DF2": [-1.6, -2.5, -2.8], "optB88-vdW": [-0.1, -0.8, -1.6], "spread": [1.6, 2.4, 2.0]}}, "at_250_C": {"the inhibitor": "By r²SCAN+rVV10, on Cu(111) the inhibitor stays only if its by-product can't return, and on HfO₂ it doesn't stay. On Cu(111) the layer's form lasts only if the H that it loses is carried off. On Cu(111) the full layer's free energy is about 1.2 eV a cell above that of the clean face, with its by-product at 0.1 Pa, so it may not fill. On Cu(111) no rate is given for the layer's loss by heat. By rev-vdW-DF2 and optB88-vdW, on Cu(111) it doesn't stay.", "without the inhibitor": "By r²SCAN+rVV10, on Cu(111) the precursor is taken up by reacting (HfCp(NMe₂)₃ → C₁₁H₂₂HfN₃* + H*, by C–H scission), at about 10^4 s⁻¹. On Cu(111) that holds only if the H that it loses doesn't return, which is unlikely unless it reacts further, as the step is uphill in free energy even with that H gone as H₂. On HfO₂ the precursor is taken up by reacting (O–H* + HfCp(NMe₂)₃ → O–Hf(C₅H₅)(NMe₂)₂* + HNMe₂), at about 10^4 s⁻¹. Its calculated uptake is within tenfold on the two by r²SCAN+rVV10 and optB88-vdW, but at least tenfold faster on HfO₂ by rev-vdW-DF2. It's over 1 s⁻¹ on both by all 3 methods."}}}